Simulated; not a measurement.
{"formula": "HgFeCl2", "space_group": "C2/m", "property": "magnetic ordering temperature, exchange couplings and magnons", "method": {"name": "r²SCAN+U+rVV10 (U = 2.5 eV on Fe) fit to collinear orders' energies, with a classical Monte Carlo", "program": "The DFT code and UppASD 6.0.2", "known_error": "On oxides and fluorides with a U it was mostly too low, and came within a quarter of the measured ordering temperature for 7 of 9 in our first test but only 1 of 11 in a second, where it gave 0.1 to 2 times the measured one, and it was far too high for a ferromagnetic iodide."}, "notes": ["These values belong to the calculated collinear order, which may well not be the real one, and another order would have others.", "The couplings are from the energies of collinear orders, with the relaxed crystal held. 20 runs were made, in cells of up to 16 atoms. The k-meshes have 48 to 135 points.", "The model leaves out anisotropy, which can hold a collinear order against a small gain.", "The Curie–Weiss temperature is much rougher than an ordering temperature, and can have the wrong sign where couplings compete.", "A coupling's neighbours are the number of such pairs that an atom of its first site has, on average.", "With the same couplings, quantum spins S would have mean-field and Curie–Weiss temperatures (S + 1)/S times as large as these classical ones.", "With a U the couplings and magnons may still be too strong. Classical spins order too low, which can hide that in the temperature.", "The values leave out spin–orbit coupling.", "The remaining notes are on the crystal's structure and ground state.", "In our tests on five chlorides and bromides, the gap in r²SCAN with a U was up to 1.5 eV too narrow.", "r²SCAN+U+rVV10 can choose the wrong magnetic order, or give one to a crystal that really has none."], "caution": "Some of these results are doubtful; see the notes after them.", "values": {"neel_temperature_K": null, "mean_field_temperature_K": null, "curie_weiss_temperature_K": 16, "model_keeps_the_order": false, "magnon_bandwidth_meV": null, "mean_spins_with_what_they_induce_μB": {"Fe": 4.0}, "chief_couplings": [{"pair": "Fe–Fe", "distance_Å": 3.51, "neighbours": 2, "J_meV": -0.47}, {"pair": "Fe–Fe", "distance_Å": 3.56, "neighbours": 4, "J_meV": 1.61}, {"pair": "Fe–Fe", "distance_Å": 7.01, "neighbours": 2, "J_meV": -0.35}, {"pair": "Fe–Fe", "distance_Å": 7.13, "neighbours": 4, "J_meV": -0.15}]}, "structure": {"cell": {"a": 6.204, "b": 3.506, "c": 9.25, "beta": 102.73}, "sites": [["Hg", "2a", 0, 0, 0], ["Fe", "2d", 0, 0.5, 0.5], ["Cl", "4i", 0.2165, 0, 0.6551]], "relaxed_in": "r²SCAN+U+rVV10 (U = 2.5 eV on Fe)", "starting_structure": "a calculated one from the Alexandria database"}, "ground_state": {"method": "r²SCAN+U+rVV10", "program": "dft", "energy_above_hull_meV_per_atom": 60, "magnetic_order": "antiferromagnetic", "kind_of_order_is_decided_in_this_method": false}, "notes_on_the_results": {"notes": ["They are fitted to E = −Σ J e·e over pairs of unit vectors, so a positive J favours parallel spins. There are 7 couplings, out to 9.3 Å, which take in those of longer bonds. Of the couplings, 3 are too small to tell from none, and taken as none. The fit misses the energies by 0.13 meV per spin, where those energies span 6.7 meV per spin. So large a misfit could hide weak couplings that matter, so the results are rough.", "All of one atom's couplings add up to: Fe +4.19 meV.", "Cooled in UppASD, the model ends in a spiral or canted state, 0.57 meV per spin below this order. That gain is 21.4% of the cooled state's energy. In that state the Fe–Fe pairs at 3.56 Å that are parallel in this order have a mean cosine of +0.77, and the Fe–Fe pairs at 7.01 Å that are parallel in this order have a mean cosine of −0.94.", "In a classical Monte Carlo (UppASD) the cooled state orders at 8.1 K, against 21 K in mean field. Since that state isn't the collinear order that was calculated, neither of its temperatures is given as a value. In one direction its order has next to no stiffness, since its layers or chains are hardly coupled or since couplings cancel, and a lone layer or chain of such spins never quite orders. So the Monte Carlo's figure is only an estimate: the temperature at which the order spreads across the finite sample that was simulated, or across one of its layers. Whether and where the real crystal orders would depend on its anisotropy and on quantum fluctuations, which are left out.", "The remaining notes are on the crystal's structure and ground state.", "The crystal's structure is within 0.1 Å of space group R-3m.", "The magnetic order is undecided, since the lowest states are too close to rank with confidence."]}, "run_times": {"this_property": ["r²SCAN+U+rVV10 single point, 18 runs (spin-polarised): from 4 s (8 atoms, 128 k-points) to 48 s (16 atoms, 48 k-points) on 16 vCPUs, summing to 3.8 min.", "r²SCAN+U+rVV10 single point, 2 runs (8 atoms, 96 k-points, spin-polarised): 19 to 37 s each on 4 vCPUs (Intel Xeon).", "UppASD, classical Heisenberg Monte Carlo temperature scan with the model's ground state (2 spins and 12 couplings per cell, supercells of some thousands of spins): 29 s on 16 vCPUs (AMD EPYC).", "Together these used 72 vCPU-minutes."]}}